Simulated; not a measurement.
{"conductor": "Cu (fcc)", "boundary": "Σ9 (114)[1-10] symmetric tilt boundary", "disorientation_deg": 38.9, "guest": "F", "series": ["The resistance that guests add to the Σ9 (114)[1-10] symmetric tilt boundary of Cu (fcc)", "The resistance that F adds to conductors' grain boundaries"], "method": "Landauer transmission at zero bias between two semi-infinite perfect crystals, from plane-wave PAW DFT in our DFT code, in r²SCAN, PBEsol and LAK (the meta-GGA of Lebeda, Aschebrock and Kümmel), all on one structure. The junction's potential comes from a slab of 128 atoms, with about 15 Å or more of each crystal, k-points that span 38 Å or more, a Gaussian smearing of 0.1 eV and no search for lower electronic states. Each crystal's potential comes from a bulk run of its own. The plane waves fade out smoothly around 570 eV in r²SCAN, 510 eV in PBEsol and 570 eV in LAK. The conductance per area, G, is averaged over the electrons' energies at 300 K, with the atoms at rest, and is summed over 577 inequivalent k-points in r²SCAN, which the program refined. With G₁ and G₂ the perfect crystals' ballistic conductances, the specific resistance is 1/G − (1/G₁ + 1/G₂)/2, a formula that takes the arriving electrons' directions to be randomised. 1 fΩ m² is 10⁻¹⁵ Ω m². Those sizes and methods are of the cell with 3.69 guests per nm². The clean boundary has the same cutoffs, in its own repeat.", "structure_found_by": "The clean boundary is flat, ordered and at 0 K. 12,279 trials on interatomic potentials, ranked by the learned potential PET-MAD, proposed its forms. r²SCAN relaxed the best in a periodic bicrystal, whose boundaries are about 11 Å apart, and this is the lowest that ended soundly, or the simplest that ties with it. It was then set between two perfect crystals at r²SCAN's lattice, which were held at the offset of that bicrystal's grains, and r²SCAN relaxed the 24 Å between them again, in a slab with about 7 Å or more of each. At 0.92 guests per nm², a learned potential proposed the guest's sites, r²SCAN relaxed 7 of them, and the lowest sound one was taken. Each denser cell starts from that site in a smaller repeat, with no new search, so it needn't be the lowest form at its coverage, and whether it would form wasn't calculated. Every cell was relaxed as a bicrystal with guests at one of its two boundaries, whose grains could part and slide, and then between perfect crystals as the clean one was. The guests are an ordered array, and not a random one. The dilute guest had no moment over 0.1 μB, so no cell has spin.", "tests": "On 15 ordered grain boundaries in 11 conductors, 25 Å of each crystal in the slab changed the resistance by at most 0.5%. Relaxing a region about 10 Å thicker around each of those boundaries changed its resistance by at most 2%. As a second code, SIESTA with TBtrans repeated 200 of our smaller ordered boundaries in PBEsol, on the same structures and by the same formula. Of those, 95 had a guest, and 183 were drawn at random. It gave no result on 2 more. Our DFT code's whole resistance differed from SIESTA's by a median 1.3%, and by at most 20%. In seven null tests, in which the guest was the host's own atom in a shaken supercell, the resistance came within 1.5% of the clean boundary's, and our margin for a real change is twice that. Without the refined run, what the guests add in the main method moved by a median 0.2% of the clean boundary's resistance, and by at most 3%, in 51 cells of 19 cases. A null test at copper's coherent twin was then 3.6% off, so without that run the margin is 7% at a boundary that reflects under a tenth.", "lab_check": "We found no usable measurement of what a known amount of an impurity adds to a boundary's resistance. On elemental metals' clean boundaries this method missed its lab check, as in earlier studies, since real polycrystals resisted up to several times as much.", "doubts": ["Some of these results are doubtful; see the notes after them."], "the_dilute_site": {"about": "In r²SCAN, PBEsol and RPBE, on r²SCAN's structures, scaled to each method's lattice, at a fixed length and at 0 K. A negative energy favours the boundary over the guest's lowest site in the bulk. In 20 tests, twice the area moved such an energy by about 0.04 eV on average (3 to 6% of the mean size), and by 0.2 eV at most. The lab check above isn't of these energies.", "sort": "in place of Cu", "distance_from_the_boundary's_plane_A": 0.32, "segregation_energy_eV": {"r²SCAN": -0.48, "PBEsol": -0.46, "RPBE": -0.4}}, "by_coverage": [{"guests_per_nm2": 0.92, "guests'_spacing_along_their_rows_and_between_those_A": [10.1, 10.7], "doubts": ["Some of these results are doubtful; see the notes after them."], "results": {"r²SCAN": {"specific_resistance_fOhm_m2": 0.174, "conductance_per_fOhm_m2": 0.946, "perfect_crystal's_ballistic_conductance_per_fOhm_m2": 1.13, "percent_of_channels_reflected": 16.5, "program's_estimate_of_the_k_sum's_error_in_the_conductance_percent": 0.2}, "PBEsol": {"specific_resistance_fOhm_m2": 0.173, "conductance_per_fOhm_m2": 0.9492, "perfect_crystal's_ballistic_conductance_per_fOhm_m2": 1.14, "percent_of_channels_reflected": 16.4, "program's_estimate_of_the_k_sum's_error_in_the_conductance_percent": 0.2}, "LAK": {"specific_resistance_fOhm_m2": 0.178, "conductance_per_fOhm_m2": 0.9399, "perfect_crystal's_ballistic_conductance_per_fOhm_m2": 1.13, "percent_of_channels_reflected": 16.8, "program's_estimate_of_the_k_sum's_error_in_the_conductance_percent": 0.3}}, "clean_boundary's_specific_resistance_fOhm_m2": {"r²SCAN": 0.118, "PBEsol": 0.118, "LAK": 0.122}, "added_resistance_fOhm_m2": {"r²SCAN": 0.056, "PBEsol": 0.055, "LAK": 0.056}, "added_as_percent_of_the_clean": {"r²SCAN": 48, "PBEsol": 47, "LAK": 46}, "agreement": "All 3 methods with a value have it raise the resistance, by 46% to 48%.", "in_r²SCAN": {"guest's_neighbours_within_1.25_times_its_shortest_bonds_A": {"Cu": [2.29, 2.29, 2.32, 2.33, 2.49, 2.6, 2.6, 2.65, 2.68, 2.75, 2.76]}, "widening_over_the_clean_boundary_A": 0.0, "grains'_slide_from_the_start_A": 0.03, "largest_change_in_a_distance_under_3.5_A_from_the_start_A": 0.03, "guest's_Bader_charge_e": -0.76}, "notes_on_the_results": {"doubts": ["In r²SCAN and PBEsol and LAK this cell or the clean one lacks the second, refined self-consistent run, so their difference is less sure."]}}, {"guests_per_nm2": 3.69, "guests'_spacing_along_their_rows_and_between_those_A": [2.5, 10.7], "doubts": ["Some of these results are doubtful; see the notes after them."], "results": {"r²SCAN": {"specific_resistance_fOhm_m2": 0.401, "conductance_per_fOhm_m2": 0.7788, "perfect_crystal's_ballistic_conductance_per_fOhm_m2": 1.13, "percent_of_channels_reflected": 31.2, "program's_estimate_of_the_k_sum's_error_in_the_conductance_percent": 0.3}, "PBEsol": {"specific_resistance_fOhm_m2": 0.389, "conductance_per_fOhm_m2": 0.7876, "perfect_crystal's_ballistic_conductance_per_fOhm_m2": 1.14, "percent_of_channels_reflected": 30.6, "program's_estimate_of_the_k_sum's_error_in_the_conductance_percent": 0.3}, "LAK": {"specific_resistance_fOhm_m2": 0.408, "conductance_per_fOhm_m2": 0.7736, "perfect_crystal's_ballistic_conductance_per_fOhm_m2": 1.13, "percent_of_channels_reflected": 31.5, "program's_estimate_of_the_k_sum's_error_in_the_conductance_percent": 0.3}}, "clean_boundary's_specific_resistance_fOhm_m2": {"r²SCAN": 0.118, "PBEsol": 0.118, "LAK": 0.122}, "added_resistance_fOhm_m2": {"r²SCAN": 0.283, "PBEsol": 0.271, "LAK": 0.286}, "added_as_percent_of_the_clean": {"r²SCAN": 240, "PBEsol": 231, "LAK": 234}, "agreement": "All 3 methods with a value have it raise the resistance, by 231% to 240%.", "in_r²SCAN": {"guest's_neighbours_within_1.25_times_its_shortest_bonds_A": {"Cu": [1.99, 2.08, 2.18], "F": [2.53, 2.53]}, "widening_over_the_clean_boundary_A": 0.04, "grains'_slide_from_the_start_A": 0.14, "largest_change_in_a_distance_under_3.5_A_from_the_start_A": 1.22, "guest's_Bader_charge_e": -0.74}, "notes_on_the_results": {"doubts": ["From its start at the searched site the grains slid by 0.1 Å, and neighbours' distances changed by up to 1.2 Å. So the boundary has changed its form, and the added resistance includes that.", "In r²SCAN and PBEsol and LAK this cell or the clean one lacks the second, refined self-consistent run, so their difference is less sure."]}}], "the_boundary": {"about": "In r²SCAN, for the clean boundary in the periodic bicrystal. A bond joins atoms within 3.05 Å. An atom is disturbed if its neighbours lie, as a root mean square, over a tenth of the shortest bond from their places in either grain. The grains are distorted even in their middles, so the bicrystal's two boundaries interact. ", "lattice_constants_A": [3.576, 3.576, 3.576], "energy_J_m2": 0.664, "excess_volume_A3_per_A2": 0.12, "repeat's_area_A2": 27.1, "the_boundary's_plane_is": "a glide plane", "disturbed_atoms_per_nm2": 51.6, "net_bonds_missing_per_nm2": 7.4, "shortest_distances_A": {"bicrystal": {"Cu–Cu": 2.41}, "bulk": {"Cu–Cu": 2.53}}}, "structure_at_3.69_guests_per_nm2": {"guest's_place_among_the_atoms_between_counted_from_0": 26, "repeat_in_the_plane_A": [[2.5284, 0.0, 0.0], [0.0, 10.727, 0.0]], "lower_crystal": {"fills_the_heights_below_A": -0.364, "vectors_A": [[-2.5284, 0.0, 0.0], [0.0, -10.727, 0.0], [1.2642, -4.1716, 0.4214]], "atoms_A": [["Cu", 1.921, 8.061, 5.746]]}, "atoms_between_A": [["Cu", 1.921, 2.113, -0.151], ["Cu", 0.657, 8.658, 0.259], ["Cu", 1.921, 4.497, 0.702], ["Cu", 0.657, 0.327, 1.095], ["Cu", 1.921, 6.876, 1.527], ["Cu", 0.657, 2.721, 1.96], ["Cu", 1.921, 9.262, 2.344], ["Cu", 0.657, 5.11, 2.818], ["Cu", 1.921, 0.927, 3.186], ["Cu", 0.657, 7.487, 3.633], ["Cu", 1.921, 3.337, 4.072], ["Cu", 0.657, 9.85, 4.43], ["Cu", 1.921, 5.736, 4.943], ["Cu", 0.657, 1.53, 5.266], ["Cu", 1.921, 8.068, 5.763], ["Cu", 0.657, 3.979, 6.172], ["Cu", 1.921, 10.431, 6.487], ["Cu", 0.657, 6.335, 7.138], ["Cu", 1.921, 2.172, 7.316], ["Cu", 0.657, 8.647, 7.894], ["Cu", 1.921, 4.563, 8.326], ["Cu", 0.657, 0.383, 8.459], ["Cu", 0.657, 2.67, 9.376], ["Cu", 1.921, 6.9, 9.474], ["Cu", 1.921, 9.496, 9.831], ["Cu", 0.657, 4.771, 10.51], ["F", 1.922, 0.699, 10.854], ["Cu", 0.657, 8.206, 11.434], ["Cu", 1.921, 2.646, 11.599], ["Cu", 1.921, 6.188, 12.047], ["Cu", 1.921, 10.36, 12.53], ["Cu", 0.657, 4.187, 13.03], ["Cu", 1.921, 8.163, 13.577], ["Cu", 0.657, 1.676, 13.716], ["Cu", 1.921, 5.851, 14.435], ["Cu", 0.657, 10.044, 14.673], ["Cu", 1.921, 3.438, 15.097], ["Cu", 0.657, 7.639, 15.654], ["Cu", 1.921, 1.094, 15.91], ["Cu", 0.657, 5.209, 16.468], ["Cu", 1.921, 9.448, 16.81], ["Cu", 0.657, 2.847, 17.23], ["Cu", 1.921, 7.019, 17.708], ["Cu", 0.657, 0.49, 18.056], ["Cu", 1.921, 4.626, 18.545], ["Cu", 0.657, 8.823, 18.915], ["Cu", 1.921, 2.254, 19.351], ["Cu", 0.657, 6.424, 19.793], ["Cu", 1.921, 10.602, 20.174], ["Cu", 0.657, 4.034, 20.633], ["Cu", 1.921, 8.218, 21.029], ["Cu", 0.657, 1.651, 21.455], ["Cu", 1.921, 5.827, 21.884], ["Cu", 0.657, 9.998, 22.287], ["Cu", 1.921, 3.435, 22.723], ["Cu", 0.657, 7.614, 23.138]], "upper_crystal": {"fills_the_heights_above_A": 23.347, "vectors_A": [[2.5284, 0.0, 0.0], [0.0, 10.727, 0.0], [-1.2642, 4.1716, 0.4214]], "atoms_A": [["Cu", 0.657, 2.84, 17.237]]}}, "notes_on_the_results": {"doubts": ["Few or none of the search's random starts led straight to this form, so a lower one may well exist."]}, "run_times": ["r²SCAN relaxation between two leads, in our DFT code (90 atoms): 10 s on one H200.", "r²SCAN relaxation of a bicrystal and its third vector, in our DFT code, 2 runs (216 atoms): 16 to 27 s each on one H100.", "r²SCAN relaxation between two leads, in our DFT code (360 atoms): 91 s on one H100.", "r²SCAN transmission in our DFT code, 3 runs (128 to 512 atoms): 89 to 3,042 s each on one H100.", "PBEsol transmission in our DFT code, 3 runs (128 to 512 atoms): 81 to 1,383 s each on one H100.", "LAK transmission in our DFT code, 3 runs (128 to 512 atoms): 95 to 2,031 s each on one H100.", "r²SCAN relaxation of a bicrystal and its third vector, in our DFT code, 2 runs (54 atoms): 36 to 397 s each on 16 vCPUs (AMD EPYC, Intel Xeon).", "r²SCAN relaxation between two leads, in our DFT code (90 atoms): 182 s on 32 vCPUs (AMD EPYC)."]}